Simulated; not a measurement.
{"subject": "A step of wet etching: the Si–Si bond of Si(SiH₃)F₂–SiH₃, attacked in water by water, with 4 further water molecules", "context": "The cluster is a free molecule that stands for one site of silicon, with no lattice to hold it. The etchant is met in rinses and every aqueous bath. Clusters and etchants are crossed systematically, so this needn't be a workable etch, and one step's rate isn't a film's etch rate.", "cluster_smiles": "F[Si:1](F)([SiH3])[SiH3:2]", "etchant_smiles": "[OH2:3]", "numbered_atoms": "1 is the centre, 2 leaves it, and 3 or an atom like it attacks. Protons on N, O, S and halogens are free to move, so the names are of the starting forms.", "total_charge": 0, "method": {"search": "A learned potential (OrbMol-v2), with a correction for the solvent that we fitted to DFT, searched at random for the complexes, intermediates and saddles, with protons passing directly or by way of the other molecules. It kept only paths on which the named etchant breaks the named bond, though a water may bind the centre too, and which leave the cluster's other bonds whole. So an attack by another of the molecules, on another bond or on a capping group may be faster. Most of that search ran on a quicker network that we taught to copy the potential, which then refined the lowest. All structures are closed shells, so no path by way of radicals, or of the solid's own electrons and holes, was searched.", "structures_and_vibrations": "B3LYP-D4 in PySCF, in a C-PCM continuum of water with SMD's radii (but at least 2 Å for metals), then converged the lowest candidates, followed each saddle downhill to both its ends by relaxations in short steps, and gave the vibrations, by differences of its forces. Its basis is def2-SVP on H to F, and def2-TZVP on heavier atoms without the main groups' f functions, with diffuse functions on N, chalcogens and halogens. Every structure, vibration and energy here is from DFT or beyond. ", "energies": "Final energies are single points by PySCF, in the def2-TZVPD basis with density fitting, in SMD's continuum of water at 25 °C, with SMD18's radii for Br and I and at least 2 Å for each metal. Elements past Kr have def2's scalar-relativistic core potentials, and there is no other relativity, no spin–orbit coupling and no counterpoise correction. The second continuum is C-PCM, with 1.2 times the van der Waals radii (1.32 Å for H, and at least 2.4 Å for metals) and no surface tensions. The values in a vacuum are on the same structures. There most ions with two or more negative charges don't bind their last electrons, which only the basis holds in. CCSD(T) is a composite estimate of its basis limit in a vacuum, with ωB97M-V's solvation energy added: Hartree–Fock in quadruple zeta, MP2's correlation extrapolated from triple and quadruple zeta (both by PySCF), and Psi4's DLPNO-CCSD(T) less its local MP2 in triple zeta, with its normal cut-offs, but for a tight one on pairs and looser ones on triples. The bases are jun-cc-pV(n+d)Z for H, B to F and Al to Cl, cc-pwCVnZ for the d block, and aug-cc-pwCVnZ less its highest diffuse shell for the heavier p block, with core potentials from Cu on. The d block's outer cores and the heavier p block's d shells are correlated, and other cores are frozen. On 14 small reactions of ours, the local approximation was 0.014 eV (0.6% of their mean size) from canonical CCSD(T) on average, and at most 0.04 eV (3%), and bound every complex a little too weakly.", "charges_and_bond_orders": "Charges, Wiberg's bond orders (both in intrinsic atomic orbitals) and frontier levels are ωB97M-V's in SMD. Atoms are numbered by their lines in that point's own structure, and angles are in degrees.", "free_energies": "A free energy adds to each method's energy the zero-point and thermal terms of a rigid rotor and harmonic oscillator, with Grimme's free-rotor entropy for soft modes, at 1 mol/L. Each state is the lowest arrangement that was found for it, with no symmetry number or entropy of conformers, so values are for one bond. Changes of conformer and of hydrogen bonds, the moves of protons away from an intermediate's centre or within the reactants' and products' complexes, and a metal's uptake of water are all taken to be fast.", "barriers_and_rates": "The barrier is the largest rise in free energy along the path, from the separate reactants, their complex, or any intermediate that is reached before that rise's top. B3LYP-D4, with estimated thermal terms, judges which minima off the path are so reached. But where such a minimum seemed deep enough to raise the barrier, and its way in lay within about 30 kJ/mol of that top, ωB97M-V at 25 °C settles it for all methods. Every method's barrier is along the path that is lowest by ωB97M-V, which needn't be its own lowest. Rates are Eyring's, with no tunnelling or recrossing. The continuum is that of pure water at 25 °C at every temperature, which is a rough stand-in for a hot or concentrated bath, and its own entropy is counted in the energy. Bringing molecules together costs a gas's entropy here, so a barrier from the separate reactants probably grows too fast with temperature, by roughly 15 kJ/mol in 100 K, and these rates give no reliable activation energy."}, "known_errors": "These calculations missed their check against measurements, in every method. On 31 measured rates of molecules in water, ωB97M-V's barriers are 13 kJ/mol (17%) off on average, which is over a hundredfold in rate. It orders 49 of 53 clearly different pairs of molecules' rates rightly, but its differences are about as far off as the measured ones are large. Against 19 etch rates of Si, Ge and their compounds, each taken as one site's barrier, it's 27 kJ/mol (30%) off, and orders only 16 of 21 clear pairs rightly, so it doesn't predict selectivities. Its 22 activation energies are 30 kJ/mol (51%) too low on average. No molecule tested an oxidation, fluoride's attack on Si, or any bond of Si or Ge but Si–O, and nothing tested HfO₂, ZrO₂, a low-k film or any III–V compound but AlN. For Si–Si and Si–H bonds, ωB97M-V's barriers are 4 kJ/mol (5%) off on average against five etch rates of silicon, in baths with no oxidant. In our own tests, three new searches in place of the one, with an earlier and less thorough way of following them up, moved 102 barriers by 4 kJ/mol (6%) on average, 13 of them by over 10, and by at most 26. Converging and vibrating the structures again in a triple-zeta basis on every atom moved 21 smaller cases' barriers by 1.2 kJ/mol (1.4%) on average, and by at most 4. The forces leave out the grid's response. Adding it, on a finer grid, moved 34 structures' free energies by 0.3 kJ/mol on average (0.4% of a typical barrier), and by at most 3.", "separate_reactants": {"about": "The zero of every level is the cluster alone at 1 mol/L, and the etchant together with its waters at 11.1 mol/L, which is pure water's 55.3 shared among such clusters, each in the continuum.", "cluster": {"centre": "Si2", "centre's_charge": 1.17, "centre's_neighbours": [{"atoms": "Si2–Si5", "group": "SiH₃, which leaves", "length_ang": 2.356, "bond_order": 0.94, "charge": 0.35}, {"atoms": "Si2–F1", "group": "F", "length_ang": 1.63, "bond_order": 0.62, "charge": -0.58, "hydrogen_bonds_accepted": 0, "angle_from_the_leaving_atom": 108}, {"atoms": "Si2–F3", "group": "F", "length_ang": 1.63, "bond_order": 0.62, "charge": -0.58, "hydrogen_bonds_accepted": 0, "angle_from_the_leaving_atom": 108}, {"atoms": "Si2–Si4", "group": "SiH₃", "length_ang": 2.356, "bond_order": 0.94, "charge": 0.35, "angle_from_the_leaving_atom": 120}], "highest_filled_eV": -9.652, "lowest_empty_eV": 0.825}, "etchant_with_its_waters": {"molecules": "5 H₂O", "highest_filled_eV": -11.423, "imaginary_modes_counted_as_real_per_cm": ["6i"]}}, "mechanism": "associative: the centre takes a new group, and the bond breaks afterwards", "lowest_path_found": [{"point": "the reactants' complex", "molecules": "Si₃H₆F₂ + 5 H₂O", "free_energy_at_25_C_kJ_per_mol": {"ωB97M-V": 23.8, "PBE0-D3(BJ)": 27.5, "r²SCAN-D4": 23.9, "LC-ωPBE-D3(BJ)": 26.5, "CCSD(T)": 29.8, "ωB97M-V in C-PCM": 29.9}, "energy_without_thermal_terms_by_ωB97M-V_kJ_per_mol": -33.1, "centre": "Si2", "centre's_charge": 1.16, "centre's_neighbours": [{"atoms": "Si2–Si5", "group": "SiH₃, which leaves", "length_ang": 2.353, "bond_order": 0.94, "charge": 0.35}, {"atoms": "Si2–F1", "group": "F", "length_ang": 1.646, "bond_order": 0.59, "charge": -0.6, "hydrogen_bonds_accepted": 0, "angle_from_the_leaving_atom": 105}, {"atoms": "Si2–F3", "group": "F", "length_ang": 1.63, "bond_order": 0.62, "charge": -0.59, "hydrogen_bonds_accepted": 0, "angle_from_the_leaving_atom": 111}, {"atoms": "Si2–Si4", "group": "SiH₃", "length_ang": 2.353, "bond_order": 0.94, "charge": 0.35, "angle_from_the_leaving_atom": 121}]}, {"point": "saddle 1", "what": "Between the two ends of its descents, Si2–O6 forms and H21 moves from O6 to O8.", "unstable_mode_per_cm": "553i", "that_mode_mostly_changes": ["O6–H21", "O8–H21"], "free_energy_at_25_C_kJ_per_mol": {"ωB97M-V": 40.2, "PBE0-D3(BJ)": 39.0, "r²SCAN-D4": 32.2, "LC-ωPBE-D3(BJ)": 37.4, "CCSD(T)": 52.9, "ωB97M-V in C-PCM": 48.4}, "energy_without_thermal_terms_by_ωB97M-V_kJ_per_mol": -9.4, "centre": "Si2", "centre's_charge": 1.17, "centre's_neighbours": [{"atoms": "Si2–Si5", "group": "SiH₃, which leaves", "length_ang": 2.353, "bond_order": 0.92, "charge": 0.31}, {"atoms": "Si2–F1", "group": "F", "length_ang": 1.734, "bond_order": 0.47, "charge": -0.65, "hydrogen_bonds_accepted": 0, "angle_from_the_leaving_atom": 93}, {"atoms": "Si2–F3", "group": "F", "length_ang": 1.659, "bond_order": 0.58, "charge": -0.6, "hydrogen_bonds_accepted": 0, "angle_from_the_leaving_atom": 117}, {"atoms": "Si2–Si4", "group": "SiH₃", "length_ang": 2.357, "bond_order": 0.92, "charge": 0.31, "angle_from_the_leaving_atom": 124}, {"atoms": "Si2–O6", "group": "OH", "length_ang": 1.921, "bond_order": 0.41, "charge": -0.78, "hydrogen_bonds_accepted": 2, "angle_from_the_leaving_atom": 89}], "other_changing_bonds": [{"atoms": "O6–H21", "length_ang": 1.241, "bond_order": 0.39}, {"atoms": "O8–H21", "length_ang": 1.179, "bond_order": 0.45}]}, {"point": "intermediate 1", "what": "an adduct", "molecules": "Si₃H₇OF₂⁻ + H₃O⁺ + 3 H₂O", "free_energy_at_25_C_kJ_per_mol": {"ωB97M-V": 26.7, "PBE0-D3(BJ)": 26.2, "r²SCAN-D4": 18.3, "LC-ωPBE-D3(BJ)": 26.0, "CCSD(T)": 42.2, "ωB97M-V in C-PCM": 41.2}, "energy_without_thermal_terms_by_ωB97M-V_kJ_per_mol": -38.6, "centre": "Si2", "centre's_charge": 1.17, "centre's_neighbours": [{"atoms": "Si2–Si5", "group": "SiH₃, which leaves", "length_ang": 2.355, "bond_order": 0.92, "charge": 0.31}, {"atoms": "Si2–F1", "group": "F", "length_ang": 1.747, "bond_order": 0.46, "charge": -0.66, "hydrogen_bonds_accepted": 0, "angle_from_the_leaving_atom": 90}, {"atoms": "Si2–F3", "group": "F", "length_ang": 1.827, "bond_order": 0.38, "charge": -0.61, "hydrogen_bonds_accepted": 2, "angle_from_the_leaving_atom": 91}, {"atoms": "Si2–Si4", "group": "SiH₃", "length_ang": 2.356, "bond_order": 0.92, "charge": 0.32, "angle_from_the_leaving_atom": 124}, {"atoms": "Si2–O9", "group": "OH", "length_ang": 1.711, "bond_order": 0.66, "charge": -0.84, "hydrogen_bonds_accepted": 1, "angle_from_the_leaving_atom": 118}]}, {"point": "saddle 2", "what": "Between the two ends of its descents, Si2–Si5 breaks and H23 moves from O9 to Si5.", "unstable_mode_per_cm": "74i", "that_mode_mostly_changes": ["Si5–H23", "Si2–Si5"], "free_energy_at_25_C_kJ_per_mol": {"ωB97M-V": 74.0, "PBE0-D3(BJ)": 73.5, "r²SCAN-D4": 68.7, "LC-ωPBE-D3(BJ)": 89.7, "CCSD(T)": 89.4, "ωB97M-V in C-PCM": 87.4}, "energy_without_thermal_terms_by_ωB97M-V_kJ_per_mol": 18.2, "centre": "Si2", "centre's_charge": 1.57, "centre's_neighbours": [{"atoms": "Si2–Si5", "group": "SiH₃, which leaves", "length_ang": 3.422, "bond_order": 0.14, "charge": -0.25}, {"atoms": "Si2–F1", "group": "F", "length_ang": 1.625, "bond_order": 0.61, "charge": -0.59, "hydrogen_bonds_accepted": 0, "angle_from_the_leaving_atom": 175}, {"atoms": "Si2–F3", "group": "F", "length_ang": 1.629, "bond_order": 0.6, "charge": -0.57, "hydrogen_bonds_accepted": 1, "angle_from_the_leaving_atom": 82}, {"atoms": "Si2–Si4", "group": "SiH₃", "length_ang": 2.326, "bond_order": 0.93, "charge": 0.34, "angle_from_the_leaving_atom": 74}, {"atoms": "Si2–O9", "group": "OH", "length_ang": 1.643, "bond_order": 0.75, "charge": -0.88, "hydrogen_bonds_accepted": 1, "angle_from_the_leaving_atom": 74}], "other_changing_bonds": [{"atoms": "Si5–H23", "length_ang": 2.531, "bond_order": 0.08}], "other_imaginary_modes_counted_as_real_per_cm": ["29i"]}, {"point": "the products' complex", "molecules": "Si₂H₄OF₂ + SiH₄ + 4 H₂O", "free_energy_at_25_C_kJ_per_mol": {"ωB97M-V": -103.6, "PBE0-D3(BJ)": -85.6, "r²SCAN-D4": -100.3, "LC-ωPBE-D3(BJ)": -93.3, "CCSD(T)": -96.8, "ωB97M-V in C-PCM": -99.8}, "energy_without_thermal_terms_by_ωB97M-V_kJ_per_mol": -145.7, "centre": "Si2", "centre's_charge": 1.62, "centre's_neighbours": [{"atoms": "Si2–Si5", "group": "SiH₄, which leaves", "length_ang": 4.125, "bond_order": 0, "charge": 0.57}, {"atoms": "Si2–F1", "group": "F", "length_ang": 1.619, "bond_order": 0.62, "charge": -0.58, "hydrogen_bonds_accepted": 0}, {"atoms": "Si2–F3", "group": "F", "length_ang": 1.619, "bond_order": 0.62, "charge": -0.58, "hydrogen_bonds_accepted": 0}, {"atoms": "Si2–Si4", "group": "SiH₃", "length_ang": 2.333, "bond_order": 0.93, "charge": 0.33}, {"atoms": "Si2–O6", "group": "OH", "length_ang": 1.609, "bond_order": 0.84, "charge": -0.91, "hydrogen_bonds_accepted": 1}], "imaginary_modes_counted_as_real_per_cm": ["21i"]}], "barrier": {"at_25_C_kJ_per_mol": {"ωB97M-V": 74.0, "PBE0-D3(BJ)": 73.5, "r²SCAN-D4": 68.7, "LC-ωPBE-D3(BJ)": 89.7, "CCSD(T)": 89.4, "ωB97M-V in C-PCM": 87.4}, "range_over_the_methods_kJ_per_mol": 21.0, "that_range_as_percent_of_ωB97M-V's_barrier": 28, "by_ωB97M-V_it_runs": "from the separate reactants to saddle 2", "its_parts_by_ωB97M-V_kJ_per_mol": {"energy_in_a_vacuum": 44.9, "the_continuum": -26.7, "zero_point_energy": 4.0, "thermal_enthalpy": -2.6, "minus_T_times_entropy": 54.4}, "the_same_rise_by_the_structures'_B3LYP-D4_kJ_per_mol": 91.7}, "rates": [{"celsius": 25, "barrier_by_ωB97M-V_kJ_per_mol": 74.0, "log10_of_the_rate_per_second_in_pure_water": {"ωB97M-V": -0.2, "PBE0-D3(BJ)": -0.1, "r²SCAN-D4": 0.8, "LC-ωPBE-D3(BJ)": -2.9, "CCSD(T)": -2.9, "ωB97M-V in C-PCM": -2.5}}, {"celsius": 80, "barrier_by_ωB97M-V_kJ_per_mol": 84.4, "log10_of_the_rate_per_second_in_pure_water": {"ωB97M-V": 0.4, "PBE0-D3(BJ)": 0.5, "r²SCAN-D4": 1.2, "LC-ωPBE-D3(BJ)": -1.9, "CCSD(T)": -1.9, "ωB97M-V in C-PCM": -1.6}}, {"celsius": 160, "barrier_by_ωB97M-V_kJ_per_mol": 99.6, "log10_of_the_rate_per_second_in_pure_water": {"ωB97M-V": 0.9, "PBE0-D3(BJ)": 1.0, "r²SCAN-D4": 1.6, "LC-ωPBE-D3(BJ)": -1.0, "CCSD(T)": -0.9, "ωB97M-V in C-PCM": -0.7}}], "another_path": {"mechanism": "associative: the centre takes a new group, and the bond breaks afterwards", "points": ["the reactants' complex", "saddle 1", "intermediate 1", {"point": "saddle 3", "what": "Between the two ends of its descents, Si2–Si5 breaks.", "unstable_mode_per_cm": "152i", "that_mode_mostly_changes": ["Si2–Si5"], "free_energy_at_25_C_kJ_per_mol": {"ωB97M-V": 81.4, "PBE0-D3(BJ)": 79.9, "r²SCAN-D4": 73.6, "LC-ωPBE-D3(BJ)": 96.9, "CCSD(T)": 98.8, "ωB97M-V in C-PCM": 97.1}, "energy_without_thermal_terms_by_ωB97M-V_kJ_per_mol": 23.5, "centre": "Si2", "centre's_charge": 1.54, "centre's_neighbours": [{"atoms": "Si2–Si5", "group": "SiH₃, which leaves", "length_ang": 3.204, "bond_order": 0.22, "charge": -0.22}, {"atoms": "Si2–F1", "group": "F", "length_ang": 1.646, "bond_order": 0.57, "charge": -0.61, "hydrogen_bonds_accepted": 0, "angle_from_the_leaving_atom": 168}, {"atoms": "Si2–F3", "group": "F", "length_ang": 1.625, "bond_order": 0.61, "charge": -0.58, "hydrogen_bonds_accepted": 0, "angle_from_the_leaving_atom": 73}, {"atoms": "Si2–Si4", "group": "SiH₃", "length_ang": 2.322, "bond_order": 0.93, "charge": 0.33, "angle_from_the_leaving_atom": 77}, {"atoms": "Si2–O9", "group": "OH", "length_ang": 1.646, "bond_order": 0.74, "charge": -0.88, "hydrogen_bonds_accepted": 1, "angle_from_the_leaving_atom": 90}]}, {"point": "intermediate 2", "what": "an intermediate with the bond broken and a new group on the centre", "molecules": "Si₂H₄OF₂ + SiH₃⁻ + H₃O⁺ + 3 H₂O", "free_energy_at_25_C_kJ_per_mol": {"ωB97M-V": 63.6, "PBE0-D3(BJ)": 59.2, "r²SCAN-D4": 50.5, "LC-ωPBE-D3(BJ)": 75.5, "CCSD(T)": 76.8, "ωB97M-V in C-PCM": 76.0}, "energy_without_thermal_terms_by_ωB97M-V_kJ_per_mol": 14.3, "centre": "Si2", "centre's_charge": 1.63, "centre's_neighbours": [{"atoms": "Si2–Si5", "group": "SiH₃, which leaves", "length_ang": 4.201, "bond_order": 0, "charge": -0.22}, {"atoms": "Si2–F1", "group": "F", "length_ang": 1.616, "bond_order": 0.63, "charge": -0.58, "hydrogen_bonds_accepted": 0, "angle_from_the_leaving_atom": 129}, {"atoms": "Si2–F3", "group": "F", "length_ang": 1.617, "bond_order": 0.62, "charge": -0.58, "hydrogen_bonds_accepted": 0, "angle_from_the_leaving_atom": 125}, {"atoms": "Si2–Si4", "group": "SiH₃", "length_ang": 2.336, "bond_order": 0.92, "charge": 0.32, "angle_from_the_leaving_atom": 72}, {"atoms": "Si2–O9", "group": "OH", "length_ang": 1.621, "bond_order": 0.8, "charge": -0.9, "hydrogen_bonds_accepted": 1, "angle_from_the_leaving_atom": 44}]}, {"point": "saddle 4", "what": "Between the two ends of its descents, H20 moves from O7 to O9, H23 moves from O9 to O10 and H26 moves from O10 to Si5.", "unstable_mode_per_cm": "1172i", "that_mode_mostly_changes": ["O10–H26", "Si5–H26"], "free_energy_at_25_C_kJ_per_mol": {"ωB97M-V": 76.8, "PBE0-D3(BJ)": 67.2, "r²SCAN-D4": 51.8, "LC-ωPBE-D3(BJ)": 85.3, "CCSD(T)": 93.7, "ωB97M-V in C-PCM": 87.8}, "energy_without_thermal_terms_by_ωB97M-V_kJ_per_mol": 38.5, "centre": "Si2", "centre's_charge": 1.64, "centre's_neighbours": [{"atoms": "Si2–Si5", "group": "SiH₃, which leaves", "length_ang": 4.808, "bond_order": 0, "charge": -0.04}, {"atoms": "Si2–F1", "group": "F", "length_ang": 1.619, "bond_order": 0.62, "charge": -0.59, "hydrogen_bonds_accepted": 0, "angle_from_the_leaving_atom": 109}, {"atoms": "Si2–F3", "group": "F", "length_ang": 1.62, "bond_order": 0.62, "charge": -0.59, "hydrogen_bonds_accepted": 0, "angle_from_the_leaving_atom": 149}, {"atoms": "Si2–Si4", "group": "SiH₃", "length_ang": 2.336, "bond_order": 0.92, "charge": 0.3, "angle_from_the_leaving_atom": 58}, {"atoms": "Si2–O9", "group": "OH", "length_ang": 1.607, "bond_order": 0.83, "charge": -0.94, "hydrogen_bonds_accepted": 1, "angle_from_the_leaving_atom": 63}], "other_changing_bonds": [{"atoms": "Si5–H26", "length_ang": 1.886, "bond_order": 0.51}, {"atoms": "O9–H23", "length_ang": 1.105, "bond_order": 0.52}, {"atoms": "O10–H23", "length_ang": 1.343, "bond_order": 0.31}, {"atoms": "O10–H26", "length_ang": 1.198, "bond_order": 0.43}]}, "the products' complex"], "barrier_at_25_C_kJ_per_mol": {"ωB97M-V": 81.4, "PBE0-D3(BJ)": 79.9, "r²SCAN-D4": 73.6, "LC-ωPBE-D3(BJ)": 96.9, "CCSD(T)": 98.8, "ωB97M-V in C-PCM": 97.1}}, "other_minima": [{"point": "intermediate 3", "what": "an adduct", "molecules": "Si₃H₈OF₂ + 4 H₂O", "free_energy_at_25_C_kJ_per_mol": {"ωB97M-V": 25.0, "PBE0-D3(BJ)": 28.5, "r²SCAN-D4": 24.1, "LC-ωPBE-D3(BJ)": 27.3, "CCSD(T)": 34.3, "ωB97M-V in C-PCM": 30.4}, "energy_without_thermal_terms_by_ωB97M-V_kJ_per_mol": -35.3, "centre": "Si2", "centre's_charge": 1.14, "centre's_neighbours": [{"atoms": "Si2–Si5", "group": "SiH₃, which leaves", "length_ang": 2.351, "bond_order": 0.93, "charge": 0.34}, {"atoms": "Si2–F1", "group": "F", "length_ang": 1.711, "bond_order": 0.49, "charge": -0.65, "hydrogen_bonds_accepted": 0, "angle_from_the_leaving_atom": 96}, {"atoms": "Si2–F3", "group": "F", "length_ang": 1.665, "bond_order": 0.57, "charge": -0.58, "hydrogen_bonds_accepted": 1, "angle_from_the_leaving_atom": 117}, {"atoms": "Si2–Si4", "group": "SiH₃", "length_ang": 2.354, "bond_order": 0.93, "charge": 0.33, "angle_from_the_leaving_atom": 125}, {"atoms": "Si2–O10", "group": "OH₂", "length_ang": 2.018, "bond_order": 0.36, "charge": -0.74, "hydrogen_bonds_accepted": 0, "angle_from_the_leaving_atom": 86}]}], "net_reaction": {"about": "That bond's reaction with the neutral reagent, between separate molecules in the continuum with no explicit water, each at 1 mol/L but for water, which is pure. Against eight measured equilibria, ωB97M-V's net reactions are 28 kJ/mol (109%) too favourable for the four in which HF replaces a borate's OH, and 6 (47%) off on average for the rest.", "smiles": "F[Si](F)([SiH3])[SiH3] + O >> O[Si](F)(F)[SiH3] + [SiH4]", "free_energy_at_25_C_kJ_per_mol": {"ωB97M-V": -133.8, "PBE0-D3(BJ)": -112.8, "r²SCAN-D4": -127.5, "LC-ωPBE-D3(BJ)": -120.1, "CCSD(T)": -129.5, "ωB97M-V in C-PCM": -138.4}, "energy_without_thermal_terms_by_ωB97M-V_kJ_per_mol": -118.2}, "other_saddles_or_held_points": {"about": "These are the structures' own B3LYP-D4 energies, with no thermal terms, above the reactants' complex. None is on the paths above.", "list": [{"between": ["the reactants' complex", "intermediate 3"], "is_a_saddle": true, "energy_kJ_per_mol": 7.6, "changing_bonds_ang": ["Si–O 2.36"]}, {"between": ["intermediate 3", "intermediate 2"], "is_a_saddle": true, "energy_kJ_per_mol": 79.8, "changing_bonds_ang": ["Si–Si 3.28"]}]}, "starts_in_the_search": 8445, "series": ["Si–SiH₃, with F or SiH₃ on the centre, in which what changes is the number of SiH₃ groups on the centre", "Si(SiH₃)–SiH₃, with H or F on the centre, in which what changes is the number of F groups on the centre", "Si(SiH₃)–SiH₃, with OH or F on the centre, in which what changes is the number of F groups on the centre", "MF₂ with two M′H₃ groups, one of which leaves, in which what changes is the elements M and M′", "Si(SiH₃)F₂–SiH₃ with each etchant"], "structures_ang": {"the separate cluster": ["F 0.910 0.989 1.767", "Si 0.670 0.075 0.439", "F 2.112 -0.649 0.212", "Si 0.292 1.518 -1.384", "Si -0.909 -1.588 0.980", "H 1.452 2.432 -1.536", "H -0.944 2.298 -1.127", "H 0.124 0.700 -2.611", "H -2.196 -0.929 1.316", "H -0.420 -2.374 2.141", "H -1.090 -2.474 -0.197"], "the reactants' complex": ["F -2.108 0.266 -2.920", "Si -0.777 0.184 -1.955", "F -1.492 0.196 -0.490", "Si 0.394 2.187 -2.353", "Si 0.200 -1.907 -2.414", "O -1.507 1.189 2.747", "O 0.921 -2.104 1.513", "O -1.574 -1.523 2.467", "O 0.872 1.918 1.642", "O 1.285 0.021 -0.213", "H -0.261 2.949 -3.449", "H 0.414 3.027 -1.129", "H 1.786 1.868 -2.758", "H 1.650 -1.730 -2.674", "H -0.432 -2.508 -3.618", "H 0.011 -2.825 -1.263", "H -1.550 0.199 2.700", "H -1.564 1.402 3.690", "H 1.091 -1.386 0.857", "H 0.905 -2.920 0.989", "H -0.674 -1.780 2.140", "H -1.686 -2.003 3.301", "H 0.716 2.760 1.186", "H 0.001 1.688 2.061", "H 2.202 0.086 -0.521", "H 1.177 0.747 0.463"], "saddle 1": ["F -1.890 3.328 -0.553", "Si -0.830 1.956 -0.539", "F 0.305 2.827 0.301", "Si -2.457 0.754 0.671", "Si -0.633 1.905 -2.884", "O 0.368 0.457 -0.438", "O -0.493 -2.044 -1.396", "O 0.755 -0.554 1.725", "O 0.051 -3.025 1.105", "O 3.308 -0.254 2.421", "H -2.669 1.396 1.999", "H -2.153 -0.682 0.906", "H -3.753 0.826 -0.060", "H -1.546 0.859 -3.425", "H -0.997 3.194 -3.533", "H 0.747 1.544 -3.317", "H 3.410 -0.041 3.363", "H 1.236 0.612 -0.847", "H 0.083 -2.339 -2.117", "H -0.185 -1.136 -1.177", "H 0.597 -0.040 0.675", "H 0.547 -1.529 1.587", "H 0.777 -3.668 1.088", "H -0.134 -2.812 0.156", "H 3.841 -1.056 2.292", "H 1.715 -0.478 1.996"], "intermediate 1": ["F -0.663 2.775 1.598", "Si -0.144 1.163 1.167", "F 0.379 -0.508 0.645", "Si 2.112 1.570 1.711", "Si -1.705 0.255 2.680", "O 0.603 -0.786 -3.520", "O 2.169 -1.083 -1.348", "O -1.463 -0.379 -2.090", "O -0.642 1.408 -0.451", "O -1.357 -2.323 -0.399", "H 2.554 0.657 2.804", "H 2.389 2.962 2.162", "H 2.998 1.296 0.542", "H -1.400 0.707 4.069", "H -3.078 0.747 2.364", "H -1.761 -1.233 2.704", "H -0.667 -0.559 -2.727", "H 1.263 -0.919 -2.786", "H 1.550 -0.868 -0.617", "H 2.881 -0.430 -1.267", "H -1.153 0.369 -1.456", "H -1.535 -1.201 -1.488", "H 0.579 -1.623 -4.009", "H -1.036 2.281 -0.602", "H -2.144 -2.460 0.152", "H -0.730 -1.816 0.162"], "saddle 2": ["F 0.959 1.225 3.275", "Si 1.205 0.753 1.740", "F 0.505 1.986 0.937", "Si 3.493 0.617 1.343", "Si 1.556 -0.503 -1.424", "O -2.872 -0.054 -0.558", "O -2.485 -0.402 1.945", "O -1.466 2.028 -1.136", "O 0.256 -0.586 1.666", "O -1.794 -2.079 -1.721", "H 3.816 1.270 0.053", "H 4.243 1.306 2.431", "H 3.877 -0.813 1.324", "H 2.893 -1.018 -1.935", "H 1.497 0.785 -2.231", "H 0.682 -1.339 -2.366", "H -2.316 0.770 -0.804", "H -2.459 -0.858 -1.041", "H -2.878 -1.218 2.293", "H -2.759 -0.211 0.454", "H -0.743 2.081 -0.485", "H -1.023 1.931 -1.994", "H 0.399 -0.990 0.774", "H -1.510 -0.540 1.974", "H -2.209 -2.299 -2.571", "H -0.868 -1.842 -1.943"], "the products' complex": ["F 2.032 -3.016 1.460", "Si 1.695 -1.729 0.538", "F 2.242 -0.506 1.447", "Si 2.835 -1.850 -1.495", "Si 1.044 2.334 0.235", "O 0.103 -1.593 0.344", "O -1.084 -0.616 -1.983", "O -1.514 -1.029 2.246", "O -2.359 1.625 -1.064", "O -2.711 1.299 1.615", "H 2.408 -3.082 -2.202", "H 4.293 -1.893 -1.229", "H 2.496 -0.654 -2.303", "H 2.426 2.619 0.694", "H 0.223 1.880 1.381", "H 0.457 3.574 -0.331", "H -0.653 -0.989 -1.182", "H -0.552 -1.390 1.107", "H -0.348 -0.357 -2.559", "H 1.077 1.287 -0.811", "H -1.982 -0.176 2.026", "H -2.213 -1.691 2.354", "H -3.206 1.677 -1.533", "H -1.910 0.822 -1.430", "H -2.588 1.439 0.640", "H -2.212 2.016 2.035"], "saddle 3": ["F 1.188 0.464 3.290", "Si 1.177 0.223 1.662", "F 1.220 1.792 1.242", "Si 3.019 -1.126 1.236", "Si 1.477 0.358 -1.526", "O -3.048 -0.787 -1.054", "O -2.423 0.996 0.652", "O -1.396 2.863 -0.756", "O -0.340 -0.392 1.486", "O -0.703 -2.140 -0.507", "H 3.679 -1.575 2.501", "H 2.552 -2.330 0.509", "H 4.024 -0.386 0.439", "H 1.484 -0.426 -2.835", "H 2.751 1.153 -1.752", "H 0.494 1.439 -1.978", "H -3.831 -1.315 -0.831", "H -2.277 -1.393 -0.949", "H -2.029 1.782 0.110", "H -2.758 0.297 -0.037", "H -0.643 2.428 -1.208", "H -0.997 3.565 -0.218", "H -0.476 -1.090 0.787", "H -1.641 0.547 1.097", "H -0.588 -3.090 -0.346", "H 0.085 -1.857 -1.013"], "intermediate 2": ["F 1.529 0.565 3.775", "Si 1.175 0.943 2.244", "F 0.212 2.230 2.423", "Si 3.104 1.491 1.046", "Si 1.302 -1.486 -1.181", "O -2.682 0.290 -0.748", "O -2.465 -0.393 1.702", "O -0.431 1.489 -1.093", "O 0.289 -0.273 1.640", "O -2.345 -1.923 -2.031", "H 2.712 2.079 -0.255", "H 3.895 2.472 1.832", "H 3.894 0.254 0.836", "H 0.346 -2.380 -1.968", "H 2.270 -2.561 -0.726", "H 2.091 -0.940 -2.358", "H -1.825 0.825 -0.923", "H -2.582 -0.580 -1.279", "H -2.810 0.266 2.324", "H -2.656 0.034 0.252", "H 0.168 0.705 -1.028", "H -0.283 1.848 -1.983", "H 0.547 -0.611 0.694", "H -1.483 -0.362 1.800", "H -2.588 -1.878 -2.969", "H -1.382 -2.104 -2.026"], "saddle 4": ["F 0.224 1.191 3.099", "Si 0.830 -0.172 2.470", "F 1.127 -1.063 3.790", "Si 2.830 0.267 1.344", "Si 1.048 0.301 -2.310", "O -2.702 -1.556 -1.109", "O -2.475 0.279 0.644", "O -1.571 2.404 -0.477", "O -0.343 -0.860 1.615", "O -0.088 -1.959 -0.551", "H 3.864 0.670 2.330", "H 3.261 -0.961 0.634", "H 2.603 1.366 0.376", "H 2.531 0.493 -2.528", "H 0.683 1.701 -1.840", "H 0.543 0.375 -3.736", "H -2.803 -1.242 -2.022", "H -1.758 -1.856 -1.033", "H -2.658 -0.408 -0.109", "H -1.683 -0.110 1.140", "H -1.327 3.083 0.173", "H -0.738 2.185 -0.942", "H -0.169 -1.409 0.672", "H -2.130 1.140 0.201", "H 0.487 -2.740 -0.585", "H 0.413 -1.119 -1.244"], "intermediate 3": ["F 1.537 -1.113 -2.730", "Si 0.649 -0.127 -1.651", "F 0.594 -1.356 -0.529", "Si 2.413 1.422 -1.480", "Si -1.225 0.136 -3.047", "O 1.044 1.410 1.890", "O 0.971 -1.315 2.233", "O -2.598 -0.113 0.664", "O -1.705 -1.374 2.906", "O -0.386 0.951 -0.295", "H 2.942 1.693 -2.844", "H 2.032 2.720 -0.865", "H 3.519 0.830 -0.677", "H -2.493 -0.165 -2.328", "H -1.290 1.552 -3.503", "H -1.151 -0.732 -4.251", "H 1.099 0.471 2.187", "H 0.559 1.875 2.588", "H 0.973 -1.494 1.273", "H 1.663 -1.878 2.612", "H -2.955 -0.768 0.046", "H -2.328 -0.627 1.470", "H -2.013 -2.287 3.014", "H -0.736 -1.447 2.739", "H -1.241 0.535 0.045", "H 0.128 1.200 0.532"]}, "run_times": ["search by a learned potential (OrbMol-v2) plus a model of solvation (26 atoms): 690 s on 32 vCPUs (AMD EPYC).", "convergence of saddles, with the descents to their ends, by B3LYP-D4 in C-PCM water, in PySCF, 6 runs (26 atoms): 542 to 1,343 s each on 8 vCPUs (AMD EPYC, Intel Xeon).", "relaxation of the lowest candidates by B3LYP-D4 in C-PCM water, in PySCF, 5 runs (26 atoms): 296 to 582 s each on 8 vCPUs (AMD EPYC, Intel Xeon).", "vibrations by B3LYP-D4 in C-PCM water, in PySCF, 9 runs (26 atoms): 500 to 1,116 s each on 16 vCPUs (AMD EPYC, Intel Xeon).", "def2-TZVPD single points in PySCF, in four functionals in SMD water, and in ωB97M-V also in C-PCM and a vacuum, 15 runs (3 to 26 atoms): 18 to 1,004 s each on 4 vCPUs (AMD EPYC, Intel Xeon).", "search by a learned potential (OrbMol-v2) plus a model of solvation, 2 runs (11 to 15 atoms): 17 to 538 s each on 16 vCPUs (AMD EPYC).", "relaxation of the lowest candidates by B3LYP-D4 in C-PCM water, in PySCF, 5 runs (3 to 15 atoms): 15 to 165 s each on 4 vCPUs (AMD EPYC).", "vibrations by B3LYP-D4 in C-PCM water, in PySCF, 5 runs (3 to 15 atoms): 7 to 242 s each on 4 vCPUs (AMD EPYC).", "search by a learned potential (OrbMol-v2) plus a model of solvation, 3 runs (3 to 9 atoms): 10 to 184 s each on 4 vCPUs (AMD EPYC)."]}